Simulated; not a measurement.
{"material": "amorphous Si₀.₆Y₀.₄O₁.₈ on monolayer MoSe₂", "family": "amorphous insulators on monolayer channels", "design": {"channel": "MoSe2", "host": "Si", "guest": "Y", "share": 0.4, "nitrogen": 0}, "what": "one periodic stack of amorphous Si₀.₆Y₀.₄O₁.₈ and monolayer MoSe₂, with two interfaces", "formula": "Mo12Y18H8O85Se24Si27", "method": "A stack is periodic, with one perfect trigonal prismatic sheet of 12 formula units between the two faces of a film of the insulator. The film was melted and quenched alone by the learned potential PET-MAD, with every mass set to 25 u, and four hydrogens on each face, which extra anions balance (two H₂O in an oxide). Restraints kept it within 21 Å, the anions apart, and each hydrogen on an anion near its face. That potential, with D3's dispersion, laid the sheet on the film and set the stack's height. Then r²SCAN+rVV10 relaxed its atoms for up to about eight steps at Γ, and r²SCAN at one other k-point lined up the sheet and the film's middle by the potentials at their atoms. The insulator's edges are medians over 6 cells of the glass alone, which PET-MAD quenched and r²SCAN relaxed. They are from PBE0 with 1/ε∞ of exact exchange, in one snapshot of PET-MAD's zero-point and 300 K vibrations. The sheet is cut from the 2H crystal, as r²SCAN+rVV10 relaxes that. Its edges are the free sheet's in HSE06, each moved as spin–orbit coupling moves r²SCAN's. The code is our DFT code, but for the crystal, the spin–orbit shifts and the glass's ε∞, which are VASP's.", "check_against_measurements": {"summary": "This method failed its check, against 20 barriers for holes by photoemission on MoS₂ and WS₂ of one or more layers. A change of insulator was 1.31 eV off (root mean square), where 0.5 was allowed and predicting no change gives 1.28. The values were 1.0 eV off, and the worst, one each of TiO₂ and ZnO, 2.5 eV. Three changes of channel on silica were 0.95 eV off, against 0.57. Six conduction edges by internal photoemission were from 0.4 eV too low to 1.4 eV too high. These figures are from before hydrogen was tethered to the anions in the melt. The channel's gap, which the barrier for electrons subtracts, is unchecked, as are the density, the permittivity and the bonds.", "properties": {}}, "caveats": ["The barriers rest on the dipoles of the film's faces, which the potential and the assumed amount of hydrogen set, and the standard errors leave that out. The potential feels no long-range field, and nothing keeps a film unpolarised. So a stack's barriers are for the film's middle, between faces whose own can differ by 2 eV. An insulator that is grown on a sheet may meet it quite differently, and its screening of the sheet's gap isn't included.", "A stack has a gap if r²SCAN gives it over 0.3 eV at its one k-point. The others are averaged in, and the mean is unsound if they are the majority.", "By our own rule, a cell is partly crystallised if its cations' strongest Bragg peak is over half a perfect crystal's. Glassy ones have 0.15 to 0.4 of it, and some lie between.", "The hybrid's gaps of these glasses can miss those of real films by about 2 eV either way. Silica's is 9.9 eV against a measured 8.9 (Afanas'ev and Stesmans, 2000).", "The quick quench leaves defects in some films, such as molecules of water, or silicon with under four anions."], "this_stack": {"electron_barrier_ev": 2.838, "hole_barrier_ev": 2.972, "r2scan_gap_at_one_k_point_ev": 1.994}, "mean_of_all_stacks": {"electron_barrier_ev": 2.46, "hole_barrier_ev": 3.351, "percent_with_a_gap": 100.0}, "partly_crystallised": false, "strongest_bragg_peak_of_the_cations": 0.194, "closest_pair_across_without_hydrogen": {"atoms": "Se–O", "angstrom": 3.1}, "hydrogens_on_no_anion": 0, "quench_ps": 14.4, "structure_from_learned_potential": {"lattice_angstrom": [[11.46, 0.0, 0.0], [-5.73, 9.924, 0.0], [0.0, 0.0, 26.109]], "sites_fractional": [["Mo", 0.1564, 0.6691, 0.0604], ["Se", 0.8246, 0.3356, 0.9946], ["Se", 0.8213, 0.3343, 0.1217], ["Mo", 0.321, 0.0014, 0.0582], ["Se", 0.991, 0.669, 0.996], ["Se", 0.9881, 0.6682, 0.1228], ["Mo", 0.1566, 0.1693, 0.058], ["Se", 0.8242, 0.8354, 0.995], ["Se", 0.8237, 0.8362, 0.1221], ["Mo", 0.3251, 0.5021, 0.0596], ["Se", 0.9892, 0.1687, 0.995], ["Se", 0.99, 0.1674, 0.122], ["Mo", 0.4889, 0.8346, 0.0597], ["Se", 0.1576, 0.5016, 0.9982], ["Se", 0.1561, 0.5007, 0.1231], ["Mo", 0.4905, 0.3389, 0.057], ["Se", 0.1554, 0.0016, 0.9945], ["Se", 0.1562, 0.0034, 0.1216], ["Mo", 0.6579, 0.6694, 0.0587], ["Se", 0.3227, 0.3371, 0.9945], ["Se", 0.324, 0.3345, 0.1217], ["Mo", 0.8239, 0.0017, 0.0584], ["Se", 0.4904, 0.6693, 0.9958], ["Se", 0.4917, 0.6693, 0.1229], ["Mo", 0.6574, 0.1691, 0.0575], ["Se", 0.3216, 0.8341, 0.9964], ["Se", 0.3235, 0.8378, 0.1231], ["Mo", 0.8232, 0.5016, 0.0585], ["Se", 0.4892, 0.1686, 0.9942], ["Se", 0.4894, 0.1719, 0.1184], ["Mo", 0.9898, 0.8358, 0.0589], ["Se", 0.6589, 0.5047, 0.9943], ["Se", 0.6565, 0.5018, 0.1217], ["Mo", 0.9884, 0.3336, 0.0593], ["Se", 0.6547, 0.9988, 0.9956], ["Se", 0.6575, 0.0035, 0.1217], ["O", 0.3726, 0.4155, 0.5722], ["Si", 0.0995, 0.5937, 0.7541], ["Y", 0.9227, 0.5058, 0.2657], ["O", 0.8614, 0.1814, 0.7286], ["Y", 0.8428, 0.7609, 0.311], ["Si", 0.2057, 0.8777, 0.4571], ["Si", 0.6956, 0.7192, 0.4398], ["Y", 0.2673, 0.9373, 0.839], ["Si", 0.1587, 0.0382, 0.3693], ["Si", 0.2249, 0.6301, 0.8573], ["O", 0.9831, 0.9811, 0.5189], ["O", 0.1188, 0.1624, 0.5939], ["O", 0.9574, 0.2229, 0.3273], ["O", 0.0184, 0.7287, 0.2731], ["O", 0.3669, 0.1503, 0.8448], ["O", 0.2322, 0.945, 0.2364], ["O", 0.8624, 0.9612, 0.6097], ["O", 0.4168, 0.2677, 0.648], ["Si", 0.4324, 0.7311, 0.5845], ["O", 0.3382, 0.667, 0.6327], ["O", 0.6082, 0.1134, 0.7376], ["O", 0.8312, 0.6219, 0.6818], ["O", 0.6228, 0.8903, 0.7733], ["O", 0.0917, 0.8281, 0.5018], ["Si", 0.8583, 0.6339, 0.7426], ["O", 0.821, 0.0755, 0.4044], ["O", 0.7006, 0.0429, 0.6572], ["O", 0.0808, 0.9354, 0.3199], ["O", 0.4119, 0.7175, 0.3068], ["O", 0.0617, 0.1002, 0.3819], ["O", 0.6207, 0.0556, 0.3079], ["O", 0.3129, 0.1305, 0.355], ["O", 0.2542, 0.9428, 0.7567], ["O", 0.8009, 0.8425, 0.8452], ["Si", 0.158, 0.8655, 0.2887], ["Si", 0.5087, 0.4189, 0.4156], ["Si", 0.675, 0.4156, 0.3219], ["O", 0.6962, 0.7724, 0.6987], ["O", 0.7294, 0.0847, 0.8807], ["O", 0.3797, 0.6332, 0.418], ["O", 0.4606, 0.8694, 0.5566], ["O", 0.5297, 0.6655, 0.8528], ["Y", 0.6723, 0.7101, 0.7851], ["O", 0.6617, 0.1869, 0.4156], ["Si", 0.6803, 0.0567, 0.4271], ["Y", 0.9464, 0.3612, 0.3732], ["O", 0.2718, 0.4079, 0.4819], ["O", 0.5823, 0.2556, 0.3029], ["O", 0.2592, 0.3674, 0.6605], ["O", 0.687, 0.4385, 0.6078], ["Y", 0.0551, 0.2547, 0.7747], ["O", 0.0709, 0.9191, 0.8448], ["O", 0.364, 0.9909, 0.4703], ["Si", 0.7328, 0.1635, 0.6973], ["O", 0.6412, 0.1929, 0.571], ["Y", 0.623, 0.8596, 0.3288], ["O", 0.5852, 0.4405, 0.3612], ["O", 0.2791, 0.9565, 0.6625], ["Y", 0.5447, 0.1721, 0.4934], ["O", 0.9656, 0.2578, 0.8518], ["Y", 0.8457, 0.9842, 0.7009], ["O", 0.1457, 0.9379, 0.4152], ["O", 0.9047, 0.7839, 0.7667], ["O", 0.4195, 0.8625, 0.7203], ["Si", 0.3973, 0.3921, 0.6317], ["O", 0.2685, 0.8614, 0.3266], ["O", 0.0681, 0.5241, 0.3192], ["O", 0.9142, 0.1653, 0.5518], ["Si", 0.2738, 0.8627, 0.708], ["O", 0.7887, 0.289, 0.2473], ["O", 0.1449, 0.4444, 0.405], ["O", 0.0757, 0.1318, 0.6922], ["O", 0.4251, 0.4061, 0.8355], ["O", 0.9502, 0.0241, 0.7793], ["Si", 0.4088, 0.5358, 0.8243], ["O", 0.7066, 0.7456, 0.3774], ["Si", 0.9731, 0.0585, 0.5679], ["O", 0.2287, 0.2218, 0.7794], ["Y", 0.4464, 0.8047, 0.4717], ["O", 0.8488, 0.9596, 0.3194], ["Si", 0.9842, 0.3179, 0.5798], ["O", 0.3648, 0.4016, 0.3966], ["Y", 0.6146, 0.4001, 0.6966], ["O", 0.887, 0.3806, 0.58], ["O", 0.6478, 0.0365, 0.4882], ["O", 0.2274, 0.7562, 0.4363], ["O", 0.4978, 0.2938, 0.4471], ["O", 0.0791, 0.5483, 0.8872], ["O", 0.5235, 0.525, 0.657], ["O", 0.7376, 0.5334, 0.2783], ["O", 0.1036, 0.4581, 0.7506], ["O", 0.4586, 0.2711, 0.7534], ["O", 0.5466, 0.9309, 0.3987], ["O", 0.948, 0.5699, 0.7614], ["O", 0.264, 0.5136, 0.8436], ["O", 0.598, 0.5561, 0.4486], ["Si", 0.9438, 0.9038, 0.8149], ["Y", 0.2424, 0.6649, 0.3622], ["Si", 0.2839, 0.4617, 0.5385], ["O", 0.6783, 0.7567, 0.2663], ["Si", 0.1151, 0.2387, 0.6468], ["Si", 0.3732, 0.2616, 0.8062], ["Y", 0.4752, 0.6928, 0.6929], ["O", 0.3687, 0.6264, 0.535], ["O", 0.6359, 0.7981, 0.4711], ["O", 0.1656, 0.7023, 0.7074], ["Si", 0.647, 0.1751, 0.268], ["O", 0.4418, 0.5791, 0.764], ["Si", 0.5333, 0.9633, 0.763], ["O", 0.1324, 0.4159, 0.5577], ["Si", 0.2892, 0.4704, 0.4248], ["Si", 0.9457, 0.8213, 0.5094], ["O", 0.8139, 0.4316, 0.3443], ["Y", 0.4633, 0.0748, 0.3613], ["Si", 0.7345, 0.3301, 0.6034], ["O", 0.5853, 0.7672, 0.6013], ["O", 0.8673, 0.7345, 0.5581], ["O", 0.0039, 0.2848, 0.6389], ["O", 0.8517, 0.7663, 0.4581], ["Y", 0.7355, 0.6813, 0.6206], ["O", 0.5296, 0.088, 0.2251], ["Y", 0.5753, 0.8754, 0.8645], ["O", 0.4753, 0.9653, 0.8184], ["O", 0.1861, 0.6833, 0.8053], ["O", 0.7048, 0.5394, 0.765], ["Y", 0.6793, 0.9974, 0.5743], ["Si", 0.9272, 0.0886, 0.3558], ["O", 0.7347, 0.2909, 0.6668], ["O", 0.3419, 0.7641, 0.8837], ["Y", 0.2739, 0.1184, 0.7076], ["H", 0.532, 0.1372, 0.1946], ["H", 0.3301, 0.9952, 0.2361], ["H", 0.388, 0.7359, 0.2736], ["H", 0.612, 0.6684, 0.2547], ["H", 0.9867, 0.344, 0.8665], ["H", 0.6892, 0.1411, 0.8789], ["H", 0.0845, 0.5339, 0.9233], ["H", 0.8708, 0.1845, 0.8644]]}, "structure_after_r2scan": {"lattice_angstrom": [[11.46, 0.0, 0.0], [-5.73, 9.924, 0.0], [0.0, 0.0, 26.109]], "sites_fractional": [["Mo", 0.0598, 0.5697, 0.0582], ["Se", 0.7277, 0.2385, 0.9932], ["Se", 0.7244, 0.2336, 0.1201], ["Mo", 0.2248, 0.9022, 0.0569], ["Se", 0.8938, 0.5698, 0.9942], ["Se", 0.8926, 0.5688, 0.122], ["Mo", 0.0599, 0.0696, 0.057], ["Se", 0.7273, 0.7355, 0.9932], ["Se", 0.7264, 0.7367, 0.1209], ["Mo", 0.2275, 0.4028, 0.0574], ["Se", 0.8943, 0.0698, 0.9928], ["Se", 0.8932, 0.069, 0.1208], ["Mo", 0.3929, 0.7357, 0.057], ["Se", 0.0598, 0.4023, 0.9946], ["Se", 0.0594, 0.4014, 0.1212], ["Mo", 0.3932, 0.2366, 0.0559], ["Se", 0.0583, 0.9021, 0.9931], ["Se", 0.0596, 0.9032, 0.121], ["Mo", 0.5601, 0.5697, 0.0571], ["Se", 0.226, 0.2366, 0.9928], ["Se", 0.2276, 0.2357, 0.1205], ["Mo", 0.7279, 0.903, 0.0566], ["Se", 0.3931, 0.5692, 0.9933], ["Se", 0.3937, 0.57, 0.1209], ["Mo", 0.5599, 0.0694, 0.0554], ["Se", 0.2254, 0.7357, 0.9945], ["Se", 0.2273, 0.7374, 0.1213], ["Mo", 0.7263, 0.4027, 0.0575], ["Se", 0.3912, 0.0684, 0.9921], ["Se", 0.3931, 0.0693, 0.1184], ["Mo", 0.8931, 0.7362, 0.0576], ["Se", 0.5611, 0.4042, 0.9929], ["Se", 0.5586, 0.4016, 0.1207], ["Mo", 0.8922, 0.2347, 0.0571], ["Se", 0.5602, 0.9009, 0.9926], ["Se", 0.5605, 0.904, 0.1198], ["O", 0.3934, 0.4479, 0.5686], ["Si", 0.1232, 0.6245, 0.7543], ["Y", 0.934, 0.5235, 0.2682], ["O", 0.8887, 0.2135, 0.7276], ["Y", 0.8705, 0.7775, 0.3227], ["Si", 0.2231, 0.8776, 0.4524], ["Si", 0.7271, 0.7382, 0.4503], ["Y", 0.2947, 0.9702, 0.8374], ["Si", 0.17, 0.0458, 0.3736], ["Si", 0.2484, 0.6603, 0.8579], ["O", 0.0269, 0.0092, 0.522], ["O", 0.1475, 0.1935, 0.5954], ["O", 0.0011, 0.2227, 0.3225], ["O", 0.034, 0.7488, 0.2765], ["O", 0.3941, 0.1833, 0.8426], ["O", 0.2388, 0.9626, 0.2325], ["O", 0.8904, 0.9867, 0.6095], ["O", 0.4386, 0.2992, 0.645], ["Si", 0.4535, 0.7686, 0.5827], ["O", 0.3602, 0.7064, 0.631], ["O", 0.6339, 0.1444, 0.7347], ["O", 0.8544, 0.6484, 0.6803], ["O", 0.6533, 0.9256, 0.7704], ["O", 0.1266, 0.8473, 0.5021], ["Si", 0.8816, 0.6628, 0.7411], ["O", 0.8577, 0.1429, 0.4048], ["O", 0.7318, 0.0746, 0.6557], ["O", 0.1033, 0.9668, 0.3182], ["O", 0.4307, 0.7344, 0.2988], ["O", 0.0639, 0.0938, 0.3917], ["O", 0.6166, 0.081, 0.3029], ["O", 0.3257, 0.1478, 0.3673], ["O", 0.2814, 0.9759, 0.7551], ["O", 0.8262, 0.8692, 0.8435], ["Si", 0.1735, 0.8899, 0.2865], ["Si", 0.5573, 0.4453, 0.436], ["Si", 0.7146, 0.428, 0.3417], ["O", 0.7198, 0.801, 0.6968], ["O", 0.7543, 0.1049, 0.8859], ["O", 0.4393, 0.6802, 0.4047], ["O", 0.4866, 0.9071, 0.5531], ["O", 0.5535, 0.6968, 0.8514], ["Y", 0.6956, 0.7399, 0.7836], ["O", 0.6512, 0.2017, 0.4189], ["Si", 0.7049, 0.0957, 0.4264], ["Y", 0.0076, 0.3761, 0.3653], ["O", 0.3176, 0.4647, 0.4741], ["O", 0.5977, 0.2888, 0.3137], ["O", 0.2871, 0.4054, 0.6583], ["O", 0.7119, 0.464, 0.6056], ["Y", 0.0805, 0.285, 0.774], ["O", 0.0968, 0.9479, 0.8426], ["O", 0.383, 0.9961, 0.4593], ["Si", 0.7612, 0.1951, 0.6955], ["O", 0.6656, 0.2138, 0.5721], ["Y", 0.619, 0.8233, 0.3425], ["O", 0.6673, 0.4474, 0.3963], ["O", 0.3034, 0.9869, 0.6608], ["Y", 0.5461, 0.1726, 0.4994], ["O", 0.989, 0.2806, 0.8524], ["Y", 0.8702, 0.0132, 0.7011], ["O", 0.1474, 0.9198, 0.4097], ["O", 0.9288, 0.8146, 0.7639], ["O", 0.4451, 0.8931, 0.7185], ["Si", 0.4218, 0.4248, 0.6279], ["O", 0.2861, 0.8858, 0.3235], ["O", 0.0983, 0.5427, 0.3109], ["O", 0.9427, 0.1884, 0.5504], ["Si", 0.2994, 0.8939, 0.7066], ["O", 0.7835, 0.3208, 0.244], ["O", 0.2161, 0.4765, 0.3869], ["O", 0.101, 0.1705, 0.6924], ["O", 0.4506, 0.4387, 0.8326], ["O", 0.9759, 0.0542, 0.7784], ["Si", 0.4322, 0.5677, 0.8226], ["O", 0.7234, 0.7341, 0.3875], ["Si", 0.0045, 0.0851, 0.5688], ["O", 0.2543, 0.2523, 0.7776], ["Y", 0.4793, 0.835, 0.469], ["O", 0.8408, 0.958, 0.3352], ["Si", 0.0107, 0.3452, 0.5749], ["O", 0.4448, 0.4504, 0.3981], ["Y", 0.6403, 0.4298, 0.6938], ["O", 0.9101, 0.4043, 0.5743], ["O", 0.6772, 0.0644, 0.4873], ["O", 0.2462, 0.7554, 0.4333], ["O", 0.5039, 0.3178, 0.4728], ["O", 0.1045, 0.5766, 0.8885], ["O", 0.5495, 0.5567, 0.6531], ["O", 0.7691, 0.5566, 0.3031], ["O", 0.1283, 0.4891, 0.7507], ["O", 0.4834, 0.3021, 0.7505], ["O", 0.587, 0.9595, 0.3972], ["O", 0.9712, 0.5999, 0.7612], ["O", 0.2885, 0.5447, 0.8436], ["O", 0.6332, 0.5823, 0.47], ["Si", 0.9688, 0.9326, 0.8133], ["Y", 0.2668, 0.6894, 0.3531], ["Si", 0.3117, 0.498, 0.5326], ["O", 0.7018, 0.7547, 0.277], ["Si", 0.1422, 0.2756, 0.6463], ["Si", 0.3995, 0.2936, 0.8038], ["Y", 0.4986, 0.7219, 0.6896], ["O", 0.39, 0.6628, 0.5334], ["O", 0.6676, 0.8262, 0.4751], ["O", 0.1899, 0.734, 0.7079], ["Si", 0.6452, 0.2093, 0.269], ["O", 0.4642, 0.613, 0.7625], ["Si", 0.5603, 0.9947, 0.7605], ["O", 0.1543, 0.4385, 0.5478], ["Si", 0.3551, 0.5158, 0.4152], ["Si", 0.9857, 0.8482, 0.5136], ["O", 0.8487, 0.4159, 0.3463], ["Y", 0.4758, 0.0875, 0.3628], ["Si", 0.7608, 0.3569, 0.601], ["O", 0.6054, 0.8009, 0.6], ["O", 0.9092, 0.7648, 0.5628], ["O", 0.0342, 0.3236, 0.6348], ["O", 0.8864, 0.7941, 0.4639], ["Y", 0.7636, 0.7137, 0.6203], ["O", 0.5198, 0.147, 0.2268], ["Y", 0.5952, 0.9044, 0.8637], ["O", 0.5009, 0.995, 0.816], ["O", 0.2077, 0.7126, 0.8061], ["O", 0.7273, 0.5691, 0.7627], ["Y", 0.7087, 0.0258, 0.5731], ["Si", 0.9417, 0.0984, 0.3608], ["O", 0.7665, 0.3234, 0.6646], ["O", 0.3659, 0.7958, 0.8837], ["Y", 0.2982, 0.1501, 0.7053], ["H", 0.5247, 0.2103, 0.2015], ["H", 0.3357, 0.0253, 0.2317], ["H", 0.4263, 0.7619, 0.2643], ["H", 0.6483, 0.6691, 0.2605], ["H", 0.008, 0.3662, 0.8672], ["H", 0.7226, 0.1678, 0.891], ["H", 0.1047, 0.5418, 0.9221], ["H", 0.8971, 0.2062, 0.866]]}, "definitions": "The barrier for holes is the channel's valence edge less the insulator's, and that for electrons is the insulator's conduction edge less the channel's. By our own rule, the glass's valence edge passes over one filled level for every 20 anions, which in oxides usually puts it 0.2 to 0.7 eV under the highest, and with nitrogen can put it further. Its conduction edge passes over up to as many empty levels that are spread over fewer than ten atoms.", "run_times": ["r²SCAN and HSE06 on the channel in our DFT code, 2 runs (3 to 12 atoms): 10 to 58 s each on 16 vCPUs (AMD EPYC).", "melt, quench and vibrations of the glass with PET-MAD, 6 runs (112 atoms): 1,840 to 2,457 s each on 4 vCPUs (AMD EPYC).", "r²SCAN relaxation of the glass in our DFT code, 6 runs (112 atoms): 93 to 392 s each on 16 vCPUs (AMD EPYC, Intel Xeon).", "levels of the glass in our DFT code, once with HSE06 and twice with dielectric-dependent PBE0, 6 runs (112 atoms): 180 to 493 s each on 16 vCPUs (AMD EPYC, Intel Xeon).", "melt and quench of the film with PET-MAD, 16 runs (138 atoms): 1,823 to 3,095 s each on 4 vCPUs (AMD EPYC).", "relaxation of the sheet on the film with PET-MAD and D3, 16 runs (174 atoms): 323 to 817 s each on 4 vCPUs (AMD EPYC, Intel Xeon).", "r²SCAN+rVV10 relaxation of the stack in our DFT code, 16 runs (174 atoms): 88 to 236 s each on 16 vCPUs (AMD EPYC, Intel Xeon)."]}